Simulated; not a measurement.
{"subject": "Segregation of Ta to the coincidence interface of Ir(111) with Al-terminated α-Al2O3(0001)", "series": ["Guests at the coincidence interface of Ir(111) with Al-terminated α-Al2O3(0001), in which the guest changes", "Ta at the interfaces of Ir (fcc), in which the other material or the faces that meet changes"], "method": "Plane-wave PAW r²SCAN, at a cutoff of 570 eV, with no spin–orbit coupling, zero-point energy or entropy. The periodic cell has 152 sites and one guest for every 0.77 nm² of the interface, 9.4 Å from its images. Its size is fixed, and its second interface, whose atoms are held, is 13.1 Å away across the Ir. The learned potential PET-MAD proposed forms at the interface from 19 starts. r²SCAN relaxed 4 of those forms, mostly the likeliest to be lowest. The perfect crystal, in a cell of 108 sites, was searched likewise. The starts had the guest both on sites and in holes, and an atom that it replaces goes to the perfect crystal. A guest beside a vacancy wasn't tried, and a large one may lie lower there. Nor was it tried on the sites of the Al2O3 or inside that, where it may lie lower. Relaxations ran to 0.015 eV/Å, looser than the program's default, on 6 k-points with a Gaussian smearing of 0.25 eV. Each energy is a single point on 36 k-points, at a smearing of 0.15 eV, with a search for lower electronic states, extrapolated to no smearing. In those the program solves a few k-points and interpolates to the rest, which isn't its default, and the search's trials take a coarser mesh. The other cells' meshes are about as dense. The other methods are such single points on r²SCAN's lowest structures, scaled to their own volume of Ir: PBEsol (510 eV, lengths × 0.9959) and RPBE (510 eV, lengths × 1.011). Neighbours are an element's atoms up to 1.25 times as far as its nearest. A segregation energy is a form's energy less that of the guest's lowest form in the perfect crystal, so a negative one means that the interface binds it. Whether the guest would dissolve or precipitate isn't tested.", "known_errors": "In our tests on 6 cases at interfaces, twice the area moved the lowest segregation energy by 0.04 eV on average (8% of the mean size, and at most 0.11 eV), and the change in the work of separation by 0.07 eV on average (8% of the mean size, and at most 0.18 eV). Harder searches on other potentials found a form over 0.05 eV lower, in the bulk or at the interface, in none of 20 random cases, and on the faces in 4 of 20. None of those tests had a compound wire or SiO2. ", "lab_check": "Too few measurements could be compared to pass or fail our segregation energies at interfaces. Against the only one, a loosely measured enthalpy at Al's interface with Al₂O₃, r²SCAN bound the guest too weakly, by 57% of the measured size.", "clean_interface": {"method": "r²SCAN", "surface_cells_of_wire_and_partner": [3, 1], "angle_between_their_shortest_lattice_vectors_deg": 30.0, "wire_strain_percent": 0, "partner_principal_strains_percent": [-1.1, -1.1], "wire_thickness_A": 13.1, "partner_thickness_A": 9.6, "wire_atoms_in_a_full_layer": 12, "wire_atoms_added_at_the_interface": 0, "wires_outer_layers": [{"atoms": 12, "spacing_from_the_partners_first_layer_A": 2.04}], "pairs_across_the_interface": {"Ir-Al": {"shortest_A": 2.61, "within_3.14_A": {"pairs_per_nm2": 15.6, "mean_A": 2.61}}, "Ir-O": {"shortest_A": 2.55}}, "work_of_separation_J_m2": 1.23, "work_of_parting_one_layer_within_the_wire_J_m2": 4.98, "found_by": "learned potentials' searches over translations and the number of the wire's atoms, with the lowest forms relaxed in r²SCAN. The orientation and termination were chosen, and the interface was kept sharp.", "works_between_the_materials": "They're of this form in a slab with the oxide's far face bare, since a second interface raises them."}, "in_the_perfect_crystal": [{"form": "in place of Ir", "r²SCAN": {"site_without_the_guest": {"neighbours": "12 Ir at a mean 2.72 Å", "Voronoi_volume_A3": 14.2}, "guest_to_neighbours_A": {"Ir": [2.72, 2.72, 2.72, 2.72, 2.72, 2.72, 2.72, 2.72, 2.72, 2.72, 2.72, 2.72]}, "guest_Voronoi_volume_A3": 14.2, "largest_move_of_the_host_A": 0.03, "guest_Bader_charge_e": 1.77}}], "at_the_interface": [{"form": "in place of Ir, 3.2 Å from the plane", "such_places_per_nm2": 5.21, "r²SCAN": {"site_without_the_guest": {"neighbours": "12 Ir at a mean 2.72 Å", "Voronoi_volume_A3": 14.2}, "guest_to_neighbours_A": {"Ir": [2.7, 2.7, 2.7, 2.7, 2.7, 2.7, 2.7, 2.71, 2.71, 2.77, 2.77, 2.77]}, "guest_Voronoi_volume_A3": 14.2, "largest_move_of_the_host_A": 0.03, "guest_Bader_charge_e": 1.81, "segregation_energy_eV": -0.52}}, {"form": "in place of Ir, 3.2 Å from the plane (the tightest site)", "such_places_per_nm2": 5.21, "r²SCAN": {"site_without_the_guest": {"neighbours": "12 Ir at a mean 2.71 Å", "Voronoi_volume_A3": 14.0}, "guest_to_neighbours_A": {"Ir": [2.67, 2.67, 2.67, 2.7, 2.7, 2.7, 2.7, 2.71, 2.71, 2.75, 2.75, 2.75]}, "guest_Voronoi_volume_A3": 14.0, "largest_move_of_the_host_A": 0.03, "guest_Bader_charge_e": 1.8, "segregation_energy_eV": -0.49}}, {"form": "in place of Ir, 3.2 Å from the plane", "such_places_per_nm2": 5.21, "r²SCAN": {"site_without_the_guest": {"neighbours": "12 Ir at a mean 2.71 Å", "Voronoi_volume_A3": 14.0}, "guest_to_neighbours_A": {"Ir": [2.67, 2.67, 2.67, 2.7, 2.7, 2.7, 2.7, 2.7, 2.71, 2.75, 2.75, 2.75]}, "guest_Voronoi_volume_A3": 14.0, "largest_move_of_the_host_A": 0.03, "guest_Bader_charge_e": 1.8, "segregation_energy_eV": -0.44}}, {"form": "in place of Ir, 1.0 Å from the plane (the roomiest site)", "such_places_per_nm2": 15.62, "r²SCAN": {"site_without_the_guest": {"neighbours": "1 O at a mean 2.55 Å, 1 Al at a mean 2.61 Å and 9 Ir at a mean 2.72 Å", "Voronoi_volume_A3": 14.5}, "guest_to_neighbours_A": {"O": [2.14], "Ir": [2.67, 2.68, 2.71, 2.72, 2.75, 2.75, 2.8, 2.81, 2.83], "Al": [2.72]}, "guest_Voronoi_volume_A3": 14.2, "largest_move_of_the_host_A": 0.3, "guest_Bader_charge_e": 1.84, "segregation_energy_eV": 0.18}}], "lowest_form": {"segregation_energy_eV": {"r²SCAN": -0.52, "PBEsol": -0.49, "RPBE": -0.46}, "agreement": "The methods agree on the sign. In r²SCAN, PBEsol and RPBE the interface binds the guest. They span 0.06 eV, or 12% of the largest."}, "cohesion": {"method": "The cell is parted between its two materials by 13 Å of vacuum, with a dipole correction, and relaxed. The change in the work of separation is the guest's energy on the faces less that in its lowest form at the interface (Rice and Wang's measure), so a positive one strengthens it and a negative one embrittles it. This is ideal brittle parting, with no plasticity, and it matters only as far as the guest gathers there. r²SCAN relaxed 2 of the potential's forms on the faces. The two materials stay joined at the cell's second interface.", "lab_check": "This sort missed its lab check, of the sign of a guest's effect on adhesion. With the guest in the lowest form that counted on either face, r²SCAN (in some cases r²SCAN+rVV10) had the right sign in 12 of 13 cases where it lowers a measured adhesion, and in 6 of 11 where it raises one (3 of 11 before we found values on oxides' faces unsound, and stopped counting them). With the guest kept on the wire's face those were 9 of 13 and 9 of 11. Most of the measurements are loose, and a bare face can be far more reactive than a real one.", "with_the_guest_on_the_face_of_the_wire": {"form": "in place of Ir, 2.1 Å beneath the outermost plane of the face of Ir", "r²SCAN": {"site_without_the_guest": {"neighbours": "12 Ir at a mean 2.71 Å", "Voronoi_volume_A3": 14.0}, "guest_to_neighbours_A": {"Ir": [2.65, 2.65, 2.65, 2.7, 2.7, 2.71, 2.71, 2.71, 2.71, 2.77, 2.77, 2.77]}, "guest_Voronoi_volume_A3": 14.0, "largest_move_of_the_host_A": 0.04, "guest_Bader_charge_e": 1.81, "change_in_work_function_eV": -0.08, "segregation_energy_eV": -0.45}, "change_in_work_of_separation_eV_per_guest": {"r²SCAN": 0.07, "PBEsol": 0.09, "RPBE": 0.06}, "at_this_coverage": {"r²SCAN": {"J_m2": 0.01, "percent_of_the_clean_work": 1.2}}, "agreement": "The methods agree on the sign. In r²SCAN, PBEsol and RPBE it raises the work of this parting, which may not be the easiest. They span 0.03 eV, or 33% of the largest."}, "with_the_guest_on_the_face_of_the_other_material": "No value is given. In this cell a guest there can trade electrons with the wire, through the second interface, which it couldn't once they were parted. "}, "structure": {"about": "The lowest form at the interface, relaxed in r²SCAN, in Å, from the guest outwards. The interface is normal to z.", "cell": [[8.156, 4.709, 0.0], [-8.156, 4.709, 0.0], [0.0, 0.0, 22.631]], "atoms": "Ta 0.00 0.00 0.00; Ir 0.00 1.64 2.14; Ir 1.42 -0.82 2.14; Ir -1.43 -0.82 2.14; Ir 2.70 0.00 -0.09; Ir 1.35 2.34 -0.09; Ir 1.35 -2.34 -0.09; Ir -1.35 2.34 -0.09; Ir -2.70 0.00 -0.09; Ir -1.35 -2.34 -0.09; Ir 1.36 0.78 -2.29; Ir 0.00 -1.57 -2.29; Ir -1.36 0.78 -2.29; Ir 2.66 1.53 2.13; Ir -2.66 1.53 2.13; Ir 0.00 -3.07 2.13; Ir 0.00 3.14 -2.28; Ir 2.72 -1.57 -2.28; Ir -2.72 -1.57 -2.28; Al 0.00 0.00 4.17; Ir -4.08 -0.72 2.12; Ir 4.09 -0.72 2.12; Ir 4.08 2.35 -0.06; Ir 0.00 -4.71 -0.06; Ir -4.08 2.35 -0.06; Ir 4.08 0.78 -2.27; Ir 2.72 3.14 -2.27; Ir -4.08 0.78 -2.27; Ir 0.00 1.57 -4.52; Ir 1.36 -0.78 -4.52; Ir -1.36 -0.79 -4.52; O 1.41 -0.86 4.68; O 0.04 1.65 4.68; O -1.45 -0.79 4.68; Ir 5.44 0.00 -0.09; Ir -5.44 0.00 -0.09; Ir 2.73 1.57 -4.54; Ir 0.00 -3.15 -4.54; Ir -2.73 1.58 -4.54; O 2.63 1.56 4.67; O -2.67 1.50 4.67; O 0.03 -3.06 4.67; Ir 5.49 1.53 2.12; Ir -5.50 1.53 2.12; Ir 5.44 -1.57 -2.27; Ir 4.07 -0.78 -4.52; Ir -1.36 3.92 -4.52; Ir 1.36 3.92 -4.52; Ir 2.71 -3.14 -4.52; Ir -2.72 -3.14 -4.52; Ir -4.08 -0.78 -4.52; Al 2.72 0.00 5.57; Al -1.36 2.35 5.57; Al -1.36 -2.36 5.57; O 1.41 3.85 4.66; O 2.62 -3.15 4.66; O -4.04 -0.70 4.66; O 4.11 -0.70 4.66; Al 4.07 2.35 4.15; Al 0.00 4.71 4.15; Al -4.08 2.35 4.15; Al 1.36 2.35 5.84; Al 1.36 -2.36 5.84; Al -2.72 0.00 5.84; Ir 0.00 0.00 -6.70; O 1.46 0.74 6.82; O -1.37 0.89 6.82; O -0.09 -1.63 6.82; Ir 6.73 -0.81 2.12; Ir -6.74 -0.81 2.12; Ir 6.79 0.78 -2.27; Ir -6.80 0.79 -2.27; Ir 1.35 2.35 -6.71; Ir 1.36 -2.35 -6.71; Ir -2.72 0.00 -6.71; Ir 2.71 0.00 -6.75; Ir -1.36 2.35 -6.75; Ir -1.36 -2.36 -6.75; O 5.49 1.50 4.66; O 2.71 -1.46 6.82; O -0.09 3.08 6.82; O -2.63 -1.62 6.82; Al 0.00 0.00 7.67; Al -5.44 0.00 5.57; O 3.99 0.72 6.82; O -2.62 3.09 6.81; O -1.37 -3.82 6.81; Al 5.44 0.00 5.83; O -4.17 0.72 6.81; Ir 0.00 4.70 -6.70; Ir 4.07 -2.35 -6.70; Ir -4.08 -2.35 -6.70; O 6.70 -0.80 4.66; Al 2.72 0.00 8.16; Al -1.36 2.35 8.16; Al -1.36 -2.36 8.16; Ir 5.43 0.00 -6.70; Ir -5.44 0.00 -6.74; O -5.45 -1.46 6.82; Al 4.08 2.35 7.67; Al -4.08 2.35 7.67; Ir 1.30 0.82 -8.92; Ir -1.36 0.72 -8.92; Ir 0.05 -1.54 -8.92; O 1.26 -0.74 9.01; O 0.00 1.46 9.01; O -1.27 -0.73 9.01; Ir 0.05 3.17 -8.92; Ir 2.71 -1.63 -8.92; Ir -2.78 -1.54 -8.92; O 2.81 1.63 9.01; O -2.82 1.62 9.01; O 0.00 -3.25 9.01; O -6.70 0.73 6.81; Al -5.44 0.00 8.16; Ir 2.71 3.07 -8.92; Ir 1.30 -3.89 -8.92; Ir -4.02 0.81 -8.92; Ir 4.13 0.81 -8.92; O 1.26 3.97 9.01; O 2.81 -3.08 9.01; O -4.07 -0.89 9.01; O 4.08 -0.89 9.01; Al 0.00 0.00 10.26; Al 1.36 2.35 9.99; Al 1.36 -2.36 9.99; Al -2.72 0.00 9.99; Ir 5.38 -1.54 -8.92; O 5.34 1.62 9.01; Al 8.15 0.00 7.67; Ir 6.79 0.72 -8.92; O 1.30 0.86 11.16; O 0.09 -1.56 11.16; O -1.40 0.70 11.16; Al 4.08 2.35 10.26; Al 0.00 4.71 10.26; Al 4.08 -2.36 10.26; Al 2.72 0.00 -10.96; Al -1.36 2.35 -10.96; Al -1.36 -2.36 -10.96; O 6.89 -0.73 9.01; Al 5.44 0.00 9.99; O 2.68 -1.65 11.16; O 0.09 3.15 11.16; O -2.77 -1.50 11.16; O 2.68 3.06 11.16; O 1.30 -3.85 11.16; O -3.99 0.79 11.16; O 4.17 0.79 11.16; Al -5.44 0.00 -10.96; O 5.38 -1.50 11.16; O 6.76 0.70 11.16"}, "run_times": ["relaxations with the learned potential PET-MAD, which propose the guest's sites, 3 runs (108 to 152 atoms): 173 to 234 s each on 16 vCPUs (AMD EPYC).", "r²SCAN relaxation, 10 runs (108 to 152 atoms): 135 to 1,542 s each on 8 vCPUs (AMD EPYC, Intel Xeon).", "r²SCAN single point, with a search for lower electronic states, in the DFT code, 6 runs (108 to 152 atoms): 302 to 1,177 s each on 16 vCPUs (AMD EPYC, AMD EPYC 9755, Intel Xeon).", "r²SCAN single point, with a search for lower electronic states, in the DFT code, 2 runs (108 to 152 atoms): 43 to 72 s each on one H200.", "PBEsol stresses of the perfect crystal, for its lattice, in the DFT code (1 atoms): 5 s on 16 vCPUs (AMD EPYC).", "PBEsol single point, with a search for lower electronic states, in the DFT code, 3 runs (108 to 152 atoms): 182 to 595 s each on 16 vCPUs (AMD EPYC).", "PBEsol single point, with a search for lower electronic states, in the DFT code, 2 runs (108 to 152 atoms): 22 to 34 s each on one H200.", "RPBE stresses of the perfect crystal, for its lattice, in the DFT code (1 atoms): 5 s on 16 vCPUs (AMD EPYC).", "RPBE single point, with a search for lower electronic states, in the DFT code, 3 runs (108 to 152 atoms): 146 to 651 s each on 16 vCPUs (AMD EPYC, Intel Xeon).", "RPBE single point, with a search for lower electronic states, in the DFT code, 2 runs (108 to 152 atoms): 30 to 43 s each on one H100.", "r²SCAN relaxation, 3 runs (152 atoms): 728 to 962 s each on 16 vCPUs (Intel Xeon, Intel Xeon Platinum 8375C).", "r²SCAN relaxation (152 atoms): 32 s on one H100.", "r²SCAN single point, with a search for lower electronic states, in the DFT code (152 atoms): 80 s on one H100.", "PBEsol single point, with a search for lower electronic states, in the DFT code (152 atoms): 59 s on one H100.", "RPBE single point, with a search for lower electronic states, in the DFT code (152 atoms): 35 s on one H200."]}